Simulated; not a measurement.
{"formula": "Hg2SnCl2", "space_group": "R-3m", "property": "spin–orbit splittings at the band edges", "method": {"name": "r²SCAN with spin–orbit coupling", "program": "dft", "known_error": "In our tests on 11 semiconductors with no atom heavier than tellurium, r²SCAN's split-off energies were typically 5% under the measured ones (in Carrier and Wei, arXiv:cond-mat/0403409), while its gaps are usually too narrow, and its spin splittings have had only one test against measurement (Sakano et al., arXiv:1205.3005)."}, "notes": ["The bands, and so the gap, were made self-consistent with spin–orbit coupling, with no atom moved.", "The crystal has an inversion, which with time reversal keeps every level twofold, so no band's spins are split.", "Coordinates of k are in the reciprocal axes of the conventional cell.", "The remaining notes are on the crystal's structure and ground state.", "The gap in r²SCAN+rVV10 is typically 20 to 30% too narrow, by our tests."], "structure": {"cell": {"a": 4.159, "c": 31.742}, "sites": [["Hg", "6c", 0, 0, 0.1344], ["Sn", "3a", 0, 0, 0], ["Cl", "6c", 0, 0, 0.3817]], "relaxed_in": "r²SCAN+rVV10", "starting_structure": "a calculated one from the Alexandria database"}, "values": {"r²SCAN_gap_without_the_coupling_eV": 1.27, "r²SCAN_gap_with_the_coupling_eV": 1.23, "valence_top_at": "zone-boundary point k = (0, 0, 1.5)", "conduction_bottom_at": "zone-boundary point k = (0, 0, 1.5)", "valence_spin_splitting_meV": 0, "valence_spin_splitting_coefficient_α_eV_Å": 0, "conduction_spin_splitting_meV": 0, "conduction_spin_splitting_coefficient_α_eV_Å": 0}, "ground_state": {"method": "r²SCAN+rVV10", "program": "dft", "energy_above_hull_meV_per_atom": 165, "magnetic_order": "none"}, "notes_on_the_results": {"notes": ["Without the coupling, neither edge is a threefold level that lies clear of the other bands, so no split-off energy is given."]}, "run_times": {"this_property": ["r²SCAN single point, 2 runs (5 atoms): 5 s (100 k-points) and 8 s (338 k-points) on 4 vCPUs (Intel Xeon).", "r²SCAN single point with band energies, 3 runs (5 atoms, 100 k-points): from 6 s (bands at 22 k-points) to 10 s (bands at 59 k-points) on 4 vCPUs (Intel Xeon), summing to 23 s.", "r²SCAN+SOC single point with band energies (5 atoms, 100 k-points, with a search for the band edges over many further k-points): 10 s on 16 vCPUs (Intel Xeon).", "Together these used 5.1 vCPU-minutes."]}}